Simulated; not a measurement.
{"formula": "Ba2MgAg6Zn", "space_group": "C2/m", "property": "electric field gradients and quadrupole couplings", "method": {"name": "r²SCAN", "program": "dft", "known_error": "In our tests on 74 crystals, 83 quadrupole couplings of various elements lay typically 10% from the measured ones, and within 25% four times in five, though small ones can be far off."}, "notes": ["The gradients are for atoms at rest. Vzz is the tensor's principal value of largest size. A coupling is the size of eQVzz/h, for the isotope's tabulated quadrupole moment Q (Stone, IAEA, INDC(NDS)-0833, 2021). A site's number counts its element's sites in the structure's order."], "caution": "Some of these results are doubtful; see the notes after them.", "structure": {"cell": {"a": 13.05, "b": 5.947, "c": 8.817, "beta": 130.34}, "sites": [["Ba", "4i", 0.247, 0, 0.8065], ["Mg", "2a", 0, 0, 0], ["Ag", "4i", 0.2513, 0, 0.389], ["Ag", "8j", 0.0335, 0.2524, 0.2891], ["Zn", "2d", 0, 0.5, 0.5]], "relaxed_in": "r²SCAN", "starting_structure": "a calculated one from the Alexandria database"}, "values": {"sites": {"Ba": {"Vzz_1e21_V_per_m2": -4.03, "asymmetry": 0.73, "isotope": "137Ba", "quadrupole_coupling_size_MHz": 23.0, "highest_NQR_line_MHz": 12.5}, "Mg": {"Vzz_1e21_V_per_m2": -1.93, "asymmetry": 0.0, "isotope": "25Mg", "quadrupole_coupling_size_MHz": 9.26, "highest_NQR_line_MHz": 2.78}, "Ag1": {"Vzz_1e21_V_per_m2": -7.53, "asymmetry": 0.11}, "Ag2": {"Vzz_1e21_V_per_m2": -7.95, "asymmetry": 0.32}, "Zn": {"Vzz_1e21_V_per_m2": -4.46, "asymmetry": 0.09, "Vzz_axis": "at 39° to its shortest bond (to Ag)", "isotope": "67Zn", "quadrupole_coupling_size_MHz": 13.2, "highest_NQR_line_MHz": 3.94}}}, "ground_state": {"method": "r²SCAN", "program": "dft", "energy_above_hull_meV_per_atom": 97, "magnetic_order": "none"}, "notes_on_the_results": {"notes": ["At Ba, Mg, Ag1 and Ag2, a coarser mesh of k-points may change the gradient by up to a quarter, or by 0.04 × 10²¹ V/m² where it is small."]}, "run_times": {"this_property": ["r²SCAN single point with electric field gradients, 2 runs (10 atoms): 39 s (768 k-points) and 90 s (1,512 k-points) on 16 vCPUs (Intel Xeon)."]}}